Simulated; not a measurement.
{"formula": "WCoP2", "space_group": "P6_3/mmc", "property": "phonon spectrum", "method": {"name": "harmonic phonons by finite displacements in r²SCAN", "program": "The DFT code for the forces and phonopy 4.13 for the interpolation, with our own scripts for the force constants and sums", "known_error": "In our tests on crystals that r²SCAN makes metals without moments, the entropy at 298 K was typically 2% from the measured one and at worst 13% too low (13 crystals), the highest optical frequency at Γ, without any longitudinal shift, typically 4% and at worst 14% (14), and the zone's boundary wasn't tested."}, "notes": ["The force constants are from frozen waves at 8 distinct wavevectors, on a superlattice that is at least 13 Å across.", "The electrons are smeared by 0.15 eV, which weakens any anomaly that comes from the Fermi surface.", "The sums over the modes are given whether or not the crystal survives to each temperature, and leave out anharmonicity, thermal expansion and the electrons' part.", "The k-points can move a metal's low modes far: in our tests a denser mesh raised one by half in one metal, and made a large imaginary one real in another.", "An instability that the Fermi surface causes between the calculated wavevectors could be missed, as could a weak one to a uniform strain.", "The Debye temperature is that of a Debye spectrum with the same mean frequency, and can lie far from the usual one, which rests on the sound waves.", "The dispersion's lines are in the reciprocal axes of the conventional cell, and run from Γ up to the wave that doubles the primitive cell. A point with * is interpolated, which is least sure for the lowest branches, and can make a real mode imaginary.", "The values leave out spin–orbit coupling."], "structure": {"cell": {"a": 3.29, "c": 11.154}, "sites": [["W", "2b", 0, 0, 0.25], ["Co", "2a", 0, 0, 0], ["P", "4f", "1/3", "2/3", 0.1086]], "relaxed_in": "r²SCAN", "starting_structure": "a calculated one from the Open Quantum Materials Database"}, "values": {"has_imaginary_modes": false, "highest_frequency_cm-1": 439, "optical_frequencies_at_gamma_cm-1": [104, 104, 139, 139, 139, 177, 177, 241, 251, 327, 331, 332, 332, 342, 342, 361, 374, 374, 384, 384, 398], "frequencies_at_zone_boundary_cm-1": {"A": [62, 62, 62, 62, 93, 93, 164, 164, 164, 164, 251, 251, 338, 338, 338, 338, 338, 338, 379, 379, 379, 379, 384, 384], "M": [85, 111, 113, 127, 134, 155, 166, 178, 187, 191, 221, 238, 320, 328, 352, 358, 361, 367, 369, 370, 394, 412, 412, 439], "L": [95, 95, 119, 119, 155, 155, 176, 176, 185, 185, 228, 228, 324, 324, 355, 355, 363, 363, 369, 369, 400, 400, 431, 431]}, "dispersion_cm-1": {"(ζ, 0, 0)": {"ζ = 0": [0, 0, 0, 104, 104, 139, 139, 139, 177, 177, 241, 251, 327, 331, 332, 332, 342, 342, 361, 374, 374, 384, 384, 398], "ζ = 1/8*": [49, 60, 86, 105, 106, 112, 146, 174, 179, 180, 241, 244, 320, 334, 335, 343, 347, 354, 355, 373, 380, 381, 391, 395], "ζ = 1/4": [86, 93, 113, 114, 126, 130, 155, 183, 186, 193, 231, 242, 309, 342, 344, 349, 349, 366, 369, 371, 376, 382, 403, 414], "ζ = 3/8*": [105, 106, 108, 124, 133, 147, 157, 186, 191, 192, 223, 239, 312, 335, 350, 357, 358, 360, 367, 372, 387, 405, 410, 433], "ζ = 1/2": [85, 111, 113, 127, 134, 155, 166, 178, 187, 191, 221, 238, 320, 328, 352, 358, 361, 367, 369, 370, 394, 412, 412, 439]}, "(ζ, ζ, 0)": {"ζ = 0": [0, 0, 0, 104, 104, 139, 139, 139, 177, 177, 241, 251, 327, 331, 332, 332, 342, 342, 361, 374, 374, 384, 384, 398], "ζ = 1/6*": [96, 102, 116, 121, 128, 137, 166, 183, 188, 197, 227, 242, 309, 340, 349, 351, 356, 361, 371, 374, 376, 388, 402, 417], "ζ = 1/4": [118, 123, 131, 141, 147, 148, 176, 186, 187, 197, 217, 241, 320, 332, 350, 353, 366, 370, 374, 377, 388, 396, 402, 428], "ζ = 1/3*": [132, 132, 144, 144, 158, 171, 171, 186, 186, 187, 212, 240, 328, 328, 351, 351, 373, 373, 374, 385, 389, 389, 399, 428], "ζ = 1/2": [85, 111, 113, 127, 134, 155, 166, 178, 187, 191, 221, 238, 320, 328, 352, 358, 361, 367, 369, 370, 394, 412, 412, 439]}, "(0, 0, ζ)": {"ζ = 0": [0, 0, 0, 104, 104, 139, 139, 139, 177, 177, 241, 251, 327, 331, 332, 332, 342, 342, 361, 374, 374, 384, 384, 398], "ζ = 1/8*": [16, 16, 26, 100, 100, 135, 142, 142, 176, 176, 242, 251, 329, 332, 332, 332, 342, 342, 363, 374, 374, 383, 383, 397], "ζ = 1/4*": [32, 32, 50, 89, 89, 125, 149, 149, 174, 174, 245, 252, 333, 334, 334, 335, 341, 341, 368, 375, 375, 382, 382, 395], "ζ = 3/8*": [47, 47, 73, 76, 76, 111, 157, 157, 169, 169, 249, 252, 336, 336, 337, 337, 340, 340, 376, 377, 377, 381, 381, 391], "ζ = 1/2": [62, 62, 62, 62, 93, 93, 164, 164, 164, 164, 251, 251, 338, 338, 338, 338, 338, 338, 379, 379, 379, 379, 384, 384]}}, "density_of_states": {"bin_width_cm-1": 25, "percent_of_modes": [0, 0, 1, 3, 10, 9, 6, 13, 2, 7, 0, 0, 4, 8, 21, 10, 6, 2]}, "mean_frequency_cm-1": 264, "mean_frequency_by_element_cm-1": {"W": 157, "Co": 207, "P": 346}, "debye_temperature_of_the_mean_frequency_K": 506, "widest_gap_cm-1": 57, "branch_groups": [{"branches": 10, "range_cm-1": [0, 199], "kinetic_energy_percent": {"W": 52, "Co": 36, "P": 11}}, {"branches": 2, "range_cm-1": [212, 252], "kinetic_energy_percent": {"Co": 77, "W": 16}}, {"branches": 12, "range_cm-1": [309, 439], "kinetic_energy_percent": {"P": 89}}], "zero_point_energy_meV_per_atom": 49.1, "vibrational_free_energy_meV_per_atom": {"50 K": 49, "100 K": 47, "200 K": 36, "298 K": 16, "600 K": -85, "1000 K": -277}, "vibrational_entropy_J_per_K_mol_atoms": {"50 K": 1.2, "100 K": 5.6, "200 K": 15.5, "298 K": 23.5, "600 K": 39.6, "1000 K": 52.0}, "isochoric_heat_capacity_J_per_K_mol_atoms": {"50 K": 3.4, "100 K": 10.0, "200 K": 18.3, "298 K": 21.5, "600 K": 24.0, "1000 K": 24.6}, "isochoric_specific_heat_at_298_K_J_per_g_K": 0.282, "mean_on_site_force_constant_N_per_m": {"W": 321, "Co": 167, "P": 229}, "rms_displacement_along_one_axis_at_298_K_Å": {"W": 0.05, "Co": 0.066, "P": 0.061}, "rms_displacement_along_one_axis_at_0_K_Å": {"W": 0.026, "Co": 0.039, "P": 0.042}, "rms_displacement_by_axis_at_298_K_Å": {"W": {"c": 0.045, "perpendicular to c": 0.053}, "Co": {"c": 0.057, "perpendicular to c": 0.07}, "P": {"c": 0.068, "perpendicular to c": 0.057}}}, "ground_state": {"method": "r²SCAN", "program": "dft", "energy_above_hull_meV_per_atom": 0, "magnetic_order": "none"}, "notes_on_the_results": {"notes": ["The zone's boundary is listed only where a wave doubles the cell. The softest mode there has 64% of its kinetic energy on W, 18% on P and 18% on Co, and moves the atoms mostly perpendicular to c."]}, "run_times": {"this_property": ["r²SCAN single point (8 atoms, 1,536 k-points): 14 s on 4 vCPUs (AMD EPYC).", "r²SCAN single point, 32 runs: from 27 s (8 atoms, 1,536 k-points) to 3.5 min (32 atoms, 384 k-points) on 16 vCPUs (AMD EPYC), summing to 52 min.", "phonopy, phonon spectrum and thermal properties from given force constants (8 atoms): 2 s on 4 vCPUs (AMD EPYC).", "phonopy, phonon density of states from given force constants (8 atoms): 2 s on 4 vCPUs (AMD EPYC).", "phonopy, phonon dispersion from given force constants (8 atoms): 2 s on 4 vCPUs (AMD EPYC).", "Together these used 14 vCPU-hours."]}}